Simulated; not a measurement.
{"material": "amorphous Al₆₂Ca₃₈ oxide", "family": "silicate glasses and oxynitrides", "design": {"base": "Al", "second": "Ca", "second_percent": 38, "third": null, "third_percent": 0, "fourth": null, "fourth_percent": 0, "nitrogen": 0}, "nominal_atomic_percent": {"Al": 26.84, "Ca": 16.45, "O": 56.71}, "method": "The learned potential PET-MAD-S 1.6 cooled 6 melts of about 97 atoms (starting temperature 3100 to 3600 K) at 69 to 79 K/ps, with its pressure corrected to DFT's, to 45% of their starting temperature, and then to 300 K in a few ps. r²SCAN+rVV10 then relaxed each glass's atoms and volume at 0 K. Springs kept the hot anions from pairing. So fast a quench leaves more disorder than a real glass has, and the composition may really crystallise or unmix. VASP then calculated the cells in r²SCAN+rVV10 at one k-point, without spin. A cell counts as relaxed if no force is over 0.15 eV/Å. A learned potential proposes how the ions follow a strain or a field, and directions in which it slides are pinned. That can leave one cell's modulus a fifth too high. The moduli are Voigt's averages, an upper bound. Neighbours are counted within 1.32 times the cation's usual distance to its three nearest anions, and their means are over the cations. The mean bond length averages each kind of bond's median. The formation energy is from the elements' crystals and molecules, whose runs had their own cutoff and k-meshes, with no correction. The electrons' responses are plain r²SCAN's. The spectrum is of independent electrons on a finer mesh, with the empty bands raised by HSE06's shift. Tauc's line is fitted where α is 30,000 to 200,000 per cm, and no gap is given where it ends well below the cells' lowest transitions. The index is at 633 nm, from ε∞ in a finite field, with that spectrum's dispersion.", "check_against_measurements": {"summary": "Against measurements on dense films and bulk glasses of oxides and oxynitrides, this method's mean error, and its root-mean-square error in a change, were: density 1% low and 5% (45 cases); Young's modulus 18% low and 21% (29 cases); index 1% high and 3% (34 cases); dielectric constant κ 3% low and 37% (76 cases); Tauc gap 13% low and 23% (31 cases, and 1 with no value). Over amorphous materials of all sorts, they were 1% high and 2% for 50 bond lengths, and 1% high and 13% for 53 coordination numbers. No formation energy or thermal conductivity was compared.", "properties": {"density": {"bar": "met", "least_change_taken_as_resolved": "12%"}, "Young's modulus": {"bar": "missed, with an error in a change of 21% (23% among films), against a bar of 11% and 64% for predicting no change", "least_change_taken_as_resolved": "26%"}, "refractive index": {"bar": "missed, with an error in a change of 4.1% among films, against a bar of 3.5% and 19% for predicting no change", "least_change_taken_as_resolved": "7%"}, "dielectric constant κ": {"bar": "missed, with an error in a change of 37% (45% among films), against a bar of 15% and 90% for predicting no change", "least_change_taken_as_resolved": "57%"}, "Tauc gap": {"bar": "missed, with an error in a change of 23%, against a bar of 9% and 39% for predicting no change", "least_change_taken_as_resolved": "26%"}, "mean bond length": {"bar": "missed, with an error in a change of 2.7% among films, against a bar of 2% and 22% for predicting no change", "least_change_taken_as_resolved": "4%"}, "mean coordination number": {"bar": "missed, with an error in a change of 13% (15% among films), against a bar of 10% and 69% for predicting no change", "least_change_taken_as_resolved": "17%"}}}, "density_g_per_cm3": {"mean": 2.948, "standard_error": 0.022, "cells": 6}, "youngs_modulus_gpa": {"mean": 97.143, "standard_error": 2.594, "cells": 6}, "refractive_index": {"mean": 1.692, "standard_error": 0.007, "cells": 4}, "static_dielectric_constant": {"mean": 9.668, "standard_error": 0.27, "cells": 4}, "tauc_gap_ev": {"mean": 5.355, "standard_error": 0.086, "cells": 4}, "mean_coordination": {"mean": 4.881, "standard_error": 0.053, "cells": 6}, "mean_bond_length_angstrom": {"mean": 2.066, "standard_error": 0.007, "cells": 6}, "formation_energy_ev_per_atom": {"mean": -3.275, "standard_error": 0.003, "cells": 6}, "reuss_lower_bound_on_youngs_modulus_gpa": 87.776, "neighbours": {"Al": {"O": {"number": 4.147, "median_distance_angstrom": 1.77}}, "Ca": {"O": {"number": 6.073, "median_distance_angstrom": 2.394}}, "O": {"Al": {"number": 1.961, "median_distance_angstrom": 1.77}, "Ca": {"number": 1.767, "median_distance_angstrom": 2.394}}}, "spectrum": {"note": "Near and below the gap it includes the defect states that so fast a quench leaves.", "photon_energy_ev": [4.4, 4.9, 5.4, 5.9, 6.4, 6.9, 7.4, 7.9, 8.4], "epsilon_2": [0.0, 0.002, 0.027, 0.103, 0.276, 0.47, 0.766, 1.201, 1.73]}, "notes_on_the_results": {"remarks": ["HSE06's highest filled and lowest empty levels at Γ, which may be a defect's, lie 4.70, 5.01, 5.12, 4.62 eV apart in the cells. It puts the six levels on each side of the gap 1.16 eV further apart, on average, than r²SCAN does.", "Tauc's line is fitted to the cells' mean r²SCAN spectrum of independent electrons, raised by that much, where α is 30,000 to 200,000 cm⁻¹. α first reaches 10,000 cm⁻¹ at 5.65 eV and 100,000 cm⁻¹ at 7.10 eV.", "The cells' own indices are 1.690, 1.708, 1.696, 1.675, and those cells' mean density is 2.956 g/cm³."]}, "run_times": ["melt and quench on the learned potential PET-MAD-S 1.6 (with VASP's single points, to correct its pressure), 6 runs (97 atoms): 6,050 to 8,283 s each on 4 vCPUs (AMD EPYC).", "r²SCAN+rVV10 relaxation in VASP, 6 runs (97 atoms): 185 to 441 s each on 16 vCPUs (AMD EPYC, Intel Xeon).", "r²SCAN response to a field in VASP, 4 runs (97 atoms): 1,185 to 2,096 s each on 16 vCPUs (AMD EPYC).", "r²SCAN+rVV10 force constants in VASP, 4 runs (97 atoms): 471 to 804 s each on 16 vCPUs (AMD EPYC, Intel Xeon).", "r²SCAN+rVV10 elastic constants in VASP, 6 runs (97 atoms): 607 to 1,052 s each on 16 vCPUs (AMD EPYC, Intel Xeon).", "HSE06 levels in VASP, 4 runs (97 atoms): 107 to 875 s each on 16 vCPUs (AMD EPYC, Intel Xeon).", "r²SCAN optical spectrum in VASP, 4 runs (97 atoms): 523 to 925 s each on 16 vCPUs (AMD EPYC)."]}